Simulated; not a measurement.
{"formula": "Mg3PtO2(BO3)2", "space_group": "C2/m", "property": "Bader charges", "method": {"name": "r²SCAN, with Bader's analysis of the density", "program": "our DFT code", "known_error": "In our tests on over 100 crystals, our DFT code's and VASP's mean charges of an element differed by 0.01 e in the median, and by about 0.3 e at most, in perchlorates, where our DFT code's match a calculation with all the electrons."}, "notes": ["Sites are numbered by element in the order of the structure's list, and are given only where an element's atoms differ by 0.05 e or more.", "A Bader charge is not an oxidation state: in a salt it's usually smaller, and in an alloy it also counts how the atoms share the space.", "Our own script averages the atoms' charges, and gives any maximum of the density on a bond between two like atoms of a non-metal or metalloid to those atoms.", "The values leave out spin–orbit coupling.", "The remaining notes are on the crystal's structure and ground state.", "In our tests on compounds of Rh, Ir, Pd, Pt or Au with oxygen or a halogen, the gap in r²SCAN was typically 30 to 50% narrower than HSE06's, which may itself be too wide."], "structure": {"cell": {"a": 16.818, "b": 3.118, "c": 5.214, "beta": 90.37}, "sites": [["Mg", "2a", 0, 0, 0], ["Mg", "4i", 0.185, 0, 0.3338], ["Pt", "2d", 0, 0.5, 0.5], ["B", "4i", 0.3503, 0, 0.1572], ["O", "4i", 0.0589, 0, 0.342], ["O", "4i", 0.3088, 0, 0.38], ["O", "4i", 0.3223, 0, 0.9164], ["O", "4i", 0.4363, 0, 0.1704]], "relaxed_in": "r²SCAN", "starting_structure": "a calculated one from the Open Quantum Materials Database"}, "values": {"mean_charges_e": {"Mg": 1.77, "Pt": 1.58, "B": 2.41, "O": -1.46}, "charges_of_unlike_sites_e": {"O1": -1.11, "O2": -1.68, "O3": -1.64, "O4": -1.43}, "mean_basin_volumes_Å3": {"Mg": 4.6, "Pt": 12.5, "B": 1.6, "O": 13.4}}, "ground_state": {"method": "r²SCAN", "program": "our DFT code", "energy_above_hull_meV_per_atom": 0, "magnetic_order": "none"}, "run_times": {"this_property": ["Our DFT code, r²SCAN single point with Bader charges (14 atoms, 288 k-points): 21 s on 4 vCPUs (AMD EPYC)."]}}